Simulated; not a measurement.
{"formula": "Ni6RhGe", "space_group": "C2/m", "property": "magnetic ground state among collinear orders", "method": {"name": "r²SCAN", "program": "dft", "known_error": "On metals of V to Ni other than oxides and halides in our tests, it told rightly whether a magnet has a net moment or is an antiferromagnet in 82 of 96, made strong magnets' net moments 14% too large on average, and gave moments to 13 of 22 that have no magnetic order. Its competing phases and elements may have used any of our builds. Put on one zero, their energies agreed within 0.13 meV per atom in nine of ten, but about one magnetic run in fifty ended in another state."}, "notes": ["The moments are spins alone, and a site's is that within a sphere whose radius is about 0.4 of its atom's shortest bond.", "A label such as Ni1 counts that element's sites, in the structure's order.", "Moments that are too large can reverse the polarisation's sign, as they do in iron.", "In our tests r²SCAN made most magnetic metals' net moments too large, a few by over half. A weak moment can be several times too large, and even a large one may not be real."], "caution": "Some of these results are doubtful; see the notes after them.", "structure": {"cell": {"a": 7.983, "b": 3.569, "c": 7.059, "beta": 116.29}, "sites": [["Ni", "4i", 0.2477, 0, 0.8707], ["Ni", "4i", 0.2491, 0, 0.3771], ["Ni", "4i", 0.498, 0, 0.2522], ["Rh", "2a", 0, 0, 0], ["Ge", "2c", 0, 0, 0.5]], "relaxed_in": "r²SCAN", "starting_structure": "a calculated one from the Alexandria database"}, "values": {"magnetic_order": "ferromagnetic", "kind_of_order_is_decided_in_this_method": true, "net_moment_μB_per_formula_unit": 3.68, "magnetisation_T": 0.48, "site_moments_μB": {"Ni1": 0.69, "Ni2": 0.47, "Ni3": 0.47, "Rh": 0.76}, "spin_polarisation_at_fermi_level_percent": -59, "list_of_orders": [{"order": "parallel spins", "energy_meV_per_magnetic_atom": 0}, {"order": "spins opposed in all of the Ni2–Ni2 pairs at 2.48 Å, half of the Ni2–Ni3 pairs at 2.50 Å and none of the Ni1–Ni1 pairs at 2.54 Å", "energy_meV_per_magnetic_atom": 8.2}, {"order": "spins opposed in none of the Ni2–Ni2 pairs at 2.48 Å, half of the Ni2–Ni3 pairs at 2.50 Å and all of the Ni1–Ni1 pairs at 2.54 Å (0.2 to 0.4 μB on Ni and 0.3 μB on Rh)", "energy_meV_per_magnetic_atom": 20}]}, "ground_state": {"method": "r²SCAN", "program": "dft", "energy_above_hull_meV_per_atom": 81}, "notes_on_the_results": {"notes": ["By their coarse meshes of k-points, the list's energies can be several meV off.", "The polarisation is averaged over about 0.1 eV, and is negative since it favours the minority spin.", "This is the lowest state found from 35 collinear starts. The list's distances and energies, per Ni or Rh atom, are from rougher runs with fewer k-points, on the structure relaxed from parallel spins. With the two compared states relaxed and with the full k-points, the best other state lies 7.6 meV per Ni or Rh atom higher. The list leaves out further states, from +25 up.", "The ground state leaves out spin–orbit coupling, which is strong on Rh, and can change or remove the moments, and with them the order and any gap."]}}